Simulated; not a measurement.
{"pair": "Au–Bi", "atomic_numbers": [79, 83], "series": ["Short-range repulsion between Au and another atom", "Short-range repulsion between Bi and another atom"], "about": "The energy of two neutral atoms as they're pushed together, over that of the separate atoms in the same method. It sets how an ion scatters and slows in plasma etching, sputtering and implantation. Each value is that of the lowest electronic state found with the nuclei at rest. A real collision can be too fast to stay in that state, and can eject electrons, and in a solid the neighbours change the last few eV.", "method": "All-electron calculations in PySCF, spin-unrestricted, with scalar relativity (spin-free X2C), Gaussian nuclei, density fitting and no spin–orbit coupling. The basis is Dyall's uncontracted all-electron triple-zeta one, to which we added even-tempered diffuse functions, and d and f functions in its gaps. It has no counterpoise correction. Of the functionals, r²SCAN is the main one, and only ωB97M-V has a term for dispersion.", "search": "At each distance r²SCAN searched the spins and the numbers of filled σ, π, δ and φ orbitals, in the like double-zeta basis, with real orbitals and the symmetry C2v. It moved one electron at a time, tried the neighbouring distances' configurations and orbitals, and tried opposite spins on the two atoms. The other methods ranked up to twelve of its configurations within 2 eV of its lowest, in that basis. Its own lowest few and each of theirs were then run in the triple-zeta basis, where each method gives its lowest. They all start from r²SCAN's orbitals, so they can miss a state that it puts higher or lacks, as where Hartree–Fock would part the two spins further, or slide into another of the same symmetry. No solution's stability was tested, so one may be a saddle point, and too high. For each free atom, up to eight within 2 eV were run in every method. A d-block atom was also run from every high-spin filling of its s and d orbitals, and of their hybrids. Under about 100 eV, Hartree–Fock then made a like search of its own for the pair, and gives the lower of its two results. MP2 and CCSD(T) weren't run on that search's states.", "correlated_methods": "CCSD(T) is unrestricted MP2 in the triple-zeta basis, plus the difference between CCSD(T) and MP2 in the double-zeta one, without its highest empty orbitals. For the pair it's the lowest over the configurations that are lowest in r²SCAN, ωB97M-V or MP2. A run with an amplitude over 0.6 has broken down, and isn't counted, for the pair or for an atom. CCSD(T) also needs the same Hartree–Fock determinant in both bases. So under 100 eV it isn't given where a jump in the difference between their MP2 correlation energies suggests otherwise, as at about 0.2% of points. MP2 and CCSD(T) correlate the outer 26 of the 162 electrons, and are given only at distances where a gap still lies between those and the rest. In MP2 tests of four heavy pairs that freeze shallow shells, that raised the repulsion by up to 4% at 20 to 110 eV, and by up to 16% at a few eV.", "formulas": "ZBL, Kr–C and Molière aren't calculations of this pair. They're the general screened Coulomb formulas that simulators of sputtering and implantation use, with the last two on Firsov's screening length, as in SDTrimSP's manual (Mutzke et al., report IPP 2019-02).", "numerical_checks": "A sample of 89 pairs was searched again, about twice as widely. Atoms with open d shells are the hardest to search, and there is one such atom in 39 of those pairs, and two in 14. Of the sample's 1845 distances, the second search was over 0.05 eV lower at 5 (at worst by 0.08 eV, for Mg–La at 2.2 Å, or 4% of its energy of 2.11 eV), and the first at 4 (at worst by 0.12 eV, for Br–Zr at 2 Å, or 7.1% of its energy of -1.67 eV). At 24 test geometries of 12 pairs, a much finer grid, exact integrals on the same density, and dropping fewer nearly dependent functions each moved r²SCAN's repulsion by at most 0.004 eV, and at most 0.7%.", "lab_check": "This sort of pair hasn't been checked against measurements, which we have only for pairs of noble gases. Pairs of noble gases missed our check against 26 curves of 14 pairs, which were fitted to the scattering of fast beams between 1954 and 1974, and mostly come from one review (Leonas, Sov. Phys. Usp. 15, 266 (1973)). At the middles of those curves, from 0.4 to 78 eV, r²SCAN's closest approach is off by a mean 5.4% (the mark was 5%, the signed mean is +3.7% and the worst 13%), CCSD(T)'s by 5.4% and the ZBL formula's by 9.7%. In its changes between pairs, of a mean 0.61 Å, r²SCAN is off by 21% (the mark was a third), with the right sign in 219 of the 222 over 0.1 Å.", "doubts": ["All the methods lack spin–orbit coupling, which is strong in Bi. In rough tests of six pairs with W, Pt, Pb or Bi (smeared r²SCAN without spin, in the double-zeta basis), it raised the repulsion by 8 to 48% at 2 to 5 eV, and moved it by up to 5% near 35 eV, and by at most 0.6% over 200 eV. So the last few eV are probably too low, and the free atom's spin needn't be the real one's."], "free_atoms_in_r²SCAN": {"Au": {"spin": 1, "highest_filled_level_eV": -6.33}, "Bi": {"spin": 3, "highest_filled_level_eV": -5.56}}, "energies_eV": [{"distance_Å": 0.45, "r²SCAN": 8438.5, "LDA": 8416.0, "PBE0": 8431.8, "ωB97M-V": 8436.3, "Hartree–Fock": 8448.2, "ZBL": 9791.6, "Kr–C": 7892.2, "Molière": 10191.5}, {"distance_Å": 0.5, "r²SCAN": 5899.0, "LDA": 5880.4, "PBE0": 5893.6, "ωB97M-V": 5897.3, "Hartree–Fock": 5906.2, "ZBL": 6996.9, "Kr–C": 5540.7, "Molière": 7347.1}, {"distance_Å": 0.6, "r²SCAN": 3139.3, "LDA": 3125.7, "PBE0": 3136.2, "ωB97M-V": 3139.2, "Hartree–Fock": 3146.5, "ZBL": 3767.2, "Kr–C": 2881.3, "Molière": 3937.8}, {"distance_Å": 0.7, "r²SCAN": 1794.2, "LDA": 1782.9, "PBE0": 1791.8, "ωB97M-V": 1794.1, "Hartree–Fock": 1802.1, "ZBL": 2139.1, "Kr–C": 1578.9, "Molière": 2173.4}, {"distance_Å": 0.8, "r²SCAN": 1064.2, "LDA": 1055.4, "PBE0": 1062.8, "ωB97M-V": 1064.6, "Hartree–Fock": 1072.2, "ZBL": 1264.6, "Kr–C": 897.0, "Molière": 1224.9}, {"distance_Å": 0.9, "r²SCAN": 652.5, "LDA": 645.6, "PBE0": 651.7, "ωB97M-V": 653.0, "Hartree–Fock": 659.8, "MP2": 654.6, "CCSD(T)": 655.9, "ZBL": 772.5, "Kr–C": 522.8, "Molière": 701.4}, {"distance_Å": 1.0, "r²SCAN": 411.0, "LDA": 405.4, "PBE0": 410.5, "ωB97M-V": 411.6, "Hartree–Fock": 417.6, "MP2": 412.6, "CCSD(T)": 413.8, "ZBL": 485.3, "Kr–C": 310.3, "Molière": 406.6}, {"distance_Å": 1.1, "r²SCAN": 264.1, "LDA": 259.3, "PBE0": 263.8, "ωB97M-V": 264.6, "Hartree–Fock": 270.1, "MP2": 265.1, "CCSD(T)": 266.3, "ZBL": 312.6, "Kr–C": 186.7, "Molière": 238.1}, {"distance_Å": 1.2, "r²SCAN": 172.1, "LDA": 168.1, "PBE0": 171.9, "ωB97M-V": 172.5, "Hartree–Fock": 177.5, "MP2": 172.4, "CCSD(T)": 173.7, "ZBL": 205.8, "Kr–C": 113.5, "Molière": 140.6}, {"distance_Å": 1.3, "r²SCAN": 112.2, "LDA": 109.0, "PBE0": 112.2, "ωB97M-V": 112.8, "Hartree–Fock": 116.7, "MP2": 112.3, "CCSD(T)": 113.3, "ZBL": 138.3, "Kr–C": 69.58, "Molière": 83.61}, {"distance_Å": 1.4, "r²SCAN": 72.3, "LDA": 69.59, "PBE0": 72.41, "ωB97M-V": 73.0, "Hartree–Fock": 76.42, "MP2": 72.01, "CCSD(T)": 73.07, "ZBL": 94.65, "Kr–C": 42.94, "Molière": 50.01}, {"distance_Å": 1.5, "r²SCAN": 45.97, "LDA": 43.7, "PBE0": 46.16, "ωB97M-V": 46.65, "Hartree–Fock": 49.65, "MP2": 45.58, "CCSD(T)": 46.52, "ZBL": 65.81, "Kr–C": 26.64, "Molière": 30.07}, {"distance_Å": 1.6, "r²SCAN": 28.76, "LDA": 26.82, "PBE0": 29.01, "ωB97M-V": 29.43, "Hartree–Fock": 32.13, "MP2": 28.35, "CCSD(T)": 29.2, "ZBL": 46.41, "Kr–C": 16.61, "Molière": 18.16}, {"distance_Å": 1.8, "r²SCAN": 10.1, "LDA": 8.613, "PBE0": 10.41, "ωB97M-V": 10.73, "Hartree–Fock": 13.06, "MP2": 9.798, "CCSD(T)": 10.45, "ZBL": 23.91, "Kr–C": 6.533, "Molière": 6.698}, {"distance_Å": 2.0, "r²SCAN": 2.162, "LDA": 0.971, "PBE0": 2.488, "ωB97M-V": 2.732, "Hartree–Fock": 4.796, "MP2": 2.03, "CCSD(T)": 2.491, "ZBL": 12.78, "Kr–C": 2.602, "Molière": 2.502}, {"distance_Å": 2.2, "r²SCAN": -1.051, "LDA": -2.039, "PBE0": -0.741, "ωB97M-V": -0.551, "Hartree–Fock": 1.282, "MP2": -1.031, "CCSD(T)": -0.737, "ZBL": 7.021, "Kr–C": 1.047, "Molière": 0.944}, {"distance_Å": 2.4, "r²SCAN": -2.169, "LDA": -3.011, "PBE0": -1.891, "ωB97M-V": -1.738, "Hartree–Fock": -0.113, "MP2": -2.032, "CCSD(T)": -1.875, "ZBL": 3.932, "Kr–C": 0.425, "Molière": 0.359}], "closest_approach": {"about": "The turning point of a head-on collision with that energy in the centre-of-mass frame, by interpolating each method's energies.", "values": [{"energy_eV": 1, "distance_Å": {"r²SCAN": 2.053, "LDA": 1.999, "PBE0": 2.07, "ωB97M-V": 2.082, "Hartree–Fock": 2.224, "MP2": 2.048, "CCSD(T)": 2.07, "ZBL": 2.891, "Kr–C": 2.21, "Molière": 2.188}, "formulas'_errors_in_%_of_r²SCAN's_distance": {"ZBL": 40.8, "Kr–C": 7.7, "Molière": 6.6}, "of_the_methods_but_Hartree–Fock": {"spread_in_%_of_r²SCAN's_distance": 4.1, "against_ZBL": "all stop the atoms closer together"}}, {"energy_eV": 3, "distance_Å": {"r²SCAN": 1.968, "LDA": 1.926, "PBE0": 1.98, "ωB97M-V": 1.989, "Hartree–Fock": 2.083, "MP2": 1.962, "CCSD(T)": 1.98, "ZBL": 2.495, "Kr–C": 1.969, "Molière": 1.963}, "formulas'_errors_in_%_of_r²SCAN's_distance": {"ZBL": 26.8, "Kr–C": 0.1, "Molière": -0.2}, "of_the_methods_but_Hartree–Fock": {"spread_in_%_of_r²SCAN's_distance": 3.2, "against_ZBL": "all stop the atoms closer together"}}, {"energy_eV": 10, "distance_Å": {"r²SCAN": 1.802, "LDA": 1.777, "PBE0": 1.807, "ωB97M-V": 1.813, "Hartree–Fock": 1.856, "MP2": 1.797, "CCSD(T)": 1.808, "ZBL": 2.081, "Kr–C": 1.708, "Molière": 1.719}, "formulas'_errors_in_%_of_r²SCAN's_distance": {"ZBL": 15.5, "Kr–C": -5.2, "Molière": -4.6}, "of_the_methods_but_Hartree–Fock": {"spread_in_%_of_r²SCAN's_distance": 2.0, "against_ZBL": "all stop the atoms closer together"}}, {"energy_eV": 30, "distance_Å": {"r²SCAN": 1.591, "LDA": 1.578, "PBE0": 1.593, "ωB97M-V": 1.596, "Hartree–Fock": 1.615, "MP2": 1.588, "CCSD(T)": 1.594, "ZBL": 1.73, "Kr–C": 1.475, "Molière": 1.5}, "formulas'_errors_in_%_of_r²SCAN's_distance": {"ZBL": 8.7, "Kr–C": -7.3, "Molière": -5.7}, "of_the_methods_but_Hartree–Fock": {"spread_in_%_of_r²SCAN's_distance": 1.1, "against_ZBL": "all stop the atoms closer together"}}, {"energy_eV": 100, "distance_Å": {"r²SCAN": 1.326, "LDA": 1.319, "PBE0": 1.327, "ωB97M-V": 1.328, "Hartree–Fock": 1.337, "MP2": 1.326, "CCSD(T)": 1.329, "ZBL": 1.385, "Kr–C": 1.226, "Molière": 1.265}, "formulas'_errors_in_%_of_r²SCAN's_distance": {"ZBL": 4.4, "Kr–C": -7.6, "Molière": -4.6}, "of_the_methods_but_Hartree–Fock": {"spread_in_%_of_r²SCAN's_distance": 0.7, "against_ZBL": "all stop the atoms closer together"}}, {"energy_eV": 300, "distance_Å": {"r²SCAN": 1.071, "LDA": 1.067, "PBE0": 1.071, "ωB97M-V": 1.071, "Hartree–Fock": 1.075, "MP2": 1.072, "CCSD(T)": 1.073, "ZBL": 1.11, "Kr–C": 1.007, "Molière": 1.057}, "formulas'_errors_in_%_of_r²SCAN's_distance": {"ZBL": 3.6, "Kr–C": -6.0, "Molière": -1.3}, "of_the_methods_but_Hartree–Fock": {"spread_in_%_of_r²SCAN's_distance": 0.5, "against_ZBL": "all stop the atoms closer together"}}, {"energy_eV": 1000, "distance_Å": {"r²SCAN": 0.812, "LDA": 0.811, "PBE0": 0.812, "ωB97M-V": 0.812, "Hartree–Fock": 0.814, "ZBL": 0.847, "Kr–C": 0.78, "Molière": 0.836}, "formulas'_errors_in_%_of_r²SCAN's_distance": {"ZBL": 4.2, "Kr–C": -3.9, "Molière": 2.9}, "of_the_methods_but_Hartree–Fock": {"spread_in_%_of_r²SCAN's_distance": 0.2, "against_ZBL": "all stop the atoms closer together"}}, {"energy_eV": 3000, "distance_Å": {"r²SCAN": 0.608, "LDA": 0.607, "PBE0": 0.608, "ωB97M-V": 0.608, "Hartree–Fock": 0.608, "ZBL": 0.639, "Kr–C": 0.594, "Molière": 0.645}, "formulas'_errors_in_%_of_r²SCAN's_distance": {"ZBL": 5.2, "Kr–C": -2.3, "Molière": 6.2}, "of_the_methods_but_Hartree–Fock": {"spread_in_%_of_r²SCAN's_distance": 0.1, "against_ZBL": "all stop the atoms closer together"}}]}, "momentum_transfer_cross_section": {"about": "The classical scattering integral of 1 − cos θ over the impact area, at that energy in the centre-of-mass frame, by our own quadrature. A calculated curve counts only where it's positive, so the pair's attraction is left out. The nuclear stopping is the energy that the moving atom loses to one at rest, integrated over the impact area, and so is that area times half its loss in a head-on collision. It's for the elements' mean masses, and leaves out electronic stopping.", "values": [{"energy_eV": 100, "area_Å²": {"r²SCAN": 6.23, "LDA": 6.16, "PBE0": 6.23, "ωB97M-V": 6.25, "Hartree–Fock": 6.33, "MP2": 6.22, "CCSD(T)": 6.25, "ZBL": 6.86, "Kr–C": 5.26, "Molière": 5.54}, "formulas'_errors_in_%_of_r²SCAN's_area": {"ZBL": 10.1, "Kr–C": -15.6, "Molière": -11.0}, "nuclear_stopping": {"Au on Bi": {"energy_in_the_laboratory_eV": 194, "eV_Å²": {"r²SCAN": 605.0, "ZBL": 666.0}}, "Bi on Au": {"energy_in_the_laboratory_eV": 206, "eV_Å²": {"r²SCAN": 642.0, "ZBL": 707.0}}}}, {"energy_eV": 300, "area_Å²": {"r²SCAN": 4.19, "LDA": 4.16, "PBE0": 4.19, "ωB97M-V": 4.2, "Hartree–Fock": 4.23, "MP2": 4.2, "CCSD(T)": 4.21, "ZBL": 4.46, "Kr–C": 3.62, "Molière": 3.94}, "formulas'_errors_in_%_of_r²SCAN's_area": {"ZBL": 6.5, "Kr–C": -13.6, "Molière": -6.0}, "nuclear_stopping": {"Au on Bi": {"energy_in_the_laboratory_eV": 583, "eV_Å²": {"r²SCAN": 1220.0, "ZBL": 1300.0}}, "Bi on Au": {"energy_in_the_laboratory_eV": 618, "eV_Å²": {"r²SCAN": 1300.0, "ZBL": 1380.0}}}}, {"energy_eV": 1000, "area_Å²": {"r²SCAN": 2.47, "LDA": 2.46, "PBE0": 2.47, "ωB97M-V": 2.48, "Hartree–Fock": 2.49, "ZBL": 2.66, "Kr–C": 2.24, "Molière": 2.54}, "formulas'_errors_in_%_of_r²SCAN's_area": {"ZBL": 7.4, "Kr–C": -9.3, "Molière": 2.6}, "nuclear_stopping": {"Au on Bi": {"energy_in_the_laboratory_eV": 1943, "eV_Å²": {"r²SCAN": 2400.0, "ZBL": 2580.0}}, "Bi on Au": {"energy_in_the_laboratory_eV": 2061, "eV_Å²": {"r²SCAN": 2550.0, "ZBL": 2740.0}}}}, {"energy_eV": 3000, "area_Å²": {"r²SCAN": 1.43, "LDA": 1.42, "PBE0": 1.42, "ωB97M-V": 1.43, "Hartree–Fock": 1.43, "ZBL": 1.56, "Kr–C": 1.34, "Molière": 1.57}, "formulas'_errors_in_%_of_r²SCAN's_area": {"ZBL": 9.5, "Kr–C": -5.9, "Molière": 10.1}, "nuclear_stopping": {"Au on Bi": {"energy_in_the_laboratory_eV": 5828, "eV_Å²": {"r²SCAN": 4150.0, "ZBL": 4540.0}}, "Bi on Au": {"energy_in_the_laboratory_eV": 6183, "eV_Å²": {"r²SCAN": 4400.0, "ZBL": 4820.0}}}}]}, "electronic_states": {"about": "In r²SCAN. The screening is the energy as a share of the bare nuclei's repulsion. The spin is the excess of electrons with one spin over those with the other, or 2S. Where S² is well over S(S + 1), the determinant mixes several spin states, and its spin needn't be the true ground state's. Other methods' spins are given where their lowest configuration's differs. A dipole is positive if the second atom's end is. The next configuration's energy is over the lowest's, and is given only where one that was run lies within 1 eV. It has to differ in its numbers of σ, π, δ or φ electrons, or of doubly filled orbitals.", "values": [{"distance_Å": 0.45, "screening": 0.0402, "electrons": "54 σ, 64 π, 32 δ, 12 φ", "spin": 0, "S²": 0.0, "highest_filled_level_eV": -4.42, "dipole_D": 1.17, "starts_tried": 10}, {"distance_Å": 0.5, "screening": 0.0312, "electrons": "54 σ, 64 π, 32 δ, 12 φ", "spin": 0, "S²": 0.0, "highest_filled_level_eV": -3.63, "dipole_D": 0.97, "starts_tried": 18}, {"distance_Å": 0.6, "screening": 0.0199, "electrons": "54 σ, 66 π, 32 δ, 10 φ", "spin": 2, "S²": 3.01, "highest_filled_level_eV": -2.95, "dipole_D": 1.97, "spin_in_other_methods": {"PBE0": 4, "ωB97M-V": 4, "Hartree–Fock": 4}, "next_configuration_eV": 0.23, "starts_tried": 30}, {"distance_Å": 0.7, "screening": 0.0133, "electrons": "54 σ, 68 π, 32 δ, 8 φ", "spin": 0, "S²": 0.0, "highest_filled_level_eV": -3.74, "dipole_D": 1.98, "starts_tried": 17}, {"distance_Å": 0.8, "screening": 0.00902, "electrons": "54 σ, 68 π, 32 δ, 8 φ", "spin": 0, "S²": 0.0, "highest_filled_level_eV": -4.48, "dipole_D": 2.19, "starts_tried": 7}, {"distance_Å": 0.9, "screening": 0.00622, "electrons": "54 σ, 68 π, 32 δ, 8 φ", "spin": 0, "S²": 0.0, "highest_filled_level_eV": -5.68, "dipole_D": 2.41, "starts_tried": 5}, {"distance_Å": 1.0, "screening": 0.00435, "electrons": "54 σ, 68 π, 32 δ, 8 φ", "spin": 0, "S²": 0.0, "highest_filled_level_eV": -6.69, "dipole_D": 2.24, "starts_tried": 5}, {"distance_Å": 1.1, "screening": 0.00308, "electrons": "54 σ, 68 π, 32 δ, 8 φ", "spin": 0, "S²": 0.0, "highest_filled_level_eV": -6.37, "dipole_D": 1.59, "starts_tried": 7}, {"distance_Å": 1.2, "screening": 0.00219, "electrons": "54 σ, 68 π, 32 δ, 8 φ", "spin": 0, "S²": 0.0, "highest_filled_level_eV": -5.65, "dipole_D": 0.82, "next_configuration_eV": 0.85, "starts_tried": 8}, {"distance_Å": 1.3, "screening": 0.00154, "electrons": "55 σ, 67 π, 32 δ, 8 φ", "spin": 2, "S²": 2.01, "highest_filled_level_eV": -5.04, "dipole_D": 1.03, "next_configuration_eV": 0.62, "starts_tried": 11}, {"distance_Å": 1.4, "screening": 0.00107, "electrons": "56 σ, 66 π, 32 δ, 8 φ", "spin": 2, "S²": 2.01, "highest_filled_level_eV": -5.27, "dipole_D": 0.62, "next_configuration_eV": 0.67, "starts_tried": 11}, {"distance_Å": 1.5, "screening": 0.00073, "electrons": "56 σ, 66 π, 32 δ, 8 φ", "spin": 2, "S²": 2.01, "highest_filled_level_eV": -5.52, "dipole_D": 0.3, "starts_tried": 10}, {"distance_Å": 1.6, "screening": 0.000487, "electrons": "56 σ, 66 π, 32 δ, 8 φ", "spin": 2, "S²": 2.01, "highest_filled_level_eV": -5.3, "dipole_D": 0.03, "next_configuration_eV": 0.99, "starts_tried": 12}, {"distance_Å": 1.8, "screening": 0.000192, "electrons": "56 σ, 66 π, 32 δ, 8 φ", "spin": 2, "S²": 2.01, "highest_filled_level_eV": -5.1, "dipole_D": -0.28, "next_configuration_eV": 0.98, "starts_tried": 12}, {"distance_Å": 2.0, "screening": 4.58e-05, "electrons": "56 σ, 66 π, 32 δ, 8 φ", "spin": 2, "S²": 2.01, "highest_filled_level_eV": -5.06, "dipole_D": -0.34, "starts_tried": 12}, {"distance_Å": 2.2, "screening": -2.45e-05, "electrons": "56 σ, 66 π, 32 δ, 8 φ", "spin": 2, "S²": 2.01, "highest_filled_level_eV": -5.11, "dipole_D": -0.19, "starts_tried": 12}, {"distance_Å": 2.4, "screening": -5.51e-05, "electrons": "56 σ, 66 π, 32 δ, 8 φ", "spin": 2, "S²": 2.01, "highest_filled_level_eV": -5.21, "dipole_D": 0.1, "starts_tried": 17}]}, "convergence_with_the_basis": [{"distance_Å": 0.6, "r²SCAN_eV": {"double_zeta": 3190.6, "triple_zeta": 3139.3, "quadruple_zeta": 3128.2}, "triple_over_quadruple_in_%": 0.4}, {"distance_Å": 1.1, "r²SCAN_eV": {"double_zeta": 270.4, "triple_zeta": 264.1, "quadruple_zeta": 262.3}, "triple_over_quadruple_in_%": 0.7}, {"distance_Å": 1.6, "r²SCAN_eV": {"double_zeta": 29.51, "triple_zeta": 28.76, "quadruple_zeta": 28.6}, "triple_over_quadruple_in_%": 0.6}, {"distance_Å": 2.0, "r²SCAN_eV": {"double_zeta": 2.384, "triple_zeta": 2.162, "quadruple_zeta": 2.109}, "triple_over_quadruple_in_%": 2.5}], "against_VASP": {"about": "How close VASP's PAW files can come. These are other runs than those above: r²SCAN without spin and with Fermi smearing of 0.3 eV, for the pair and its atoms, so that both codes treat spin and occupations alike. The values are free energies. VASP had its PBE-made files, a cubic box of 11 Å and the stated cutoff. Its error is against PySCF with all electrons, and includes those of its frozen cores, its overlapping spheres, its cutoff and its box, and that of PySCF's basis. The box's reached 3.5% in tests with Cs, at 3 eV. VASP's error is given as a percentage only where the all-electron repulsion is over 3 eV. A null is a run that didn't converge or finish, as VASP's may not where its spheres overlap far.", "values": [{"distance_Å": 1.2, "all_electrons_eV": 171.3, "VASP_eV": {"Au and Bi at 400 eV": 47.42, "Au and Bi_d at 400 eV": 85.36, "Au_sv_GW and Bi_sv_GW at 900 eV": 174.9}, "error_in_%": {"Au and Bi at 400 eV": -72.3, "Au and Bi_d at 400 eV": -50.2, "Au_sv_GW and Bi_sv_GW at 900 eV": 2.1}}, {"distance_Å": 1.3, "all_electrons_eV": 111.3, "VASP_eV": {"Au and Bi at 400 eV": 35.96, "Au and Bi_d at 400 eV": 61.84, "Au_sv_GW and Bi_sv_GW at 900 eV": 115.0}, "error_in_%": {"Au and Bi at 400 eV": -67.7, "Au and Bi_d at 400 eV": -44.5, "Au_sv_GW and Bi_sv_GW at 900 eV": 3.3}}, {"distance_Å": 1.4, "all_electrons_eV": 71.6, "VASP_eV": {"Au and Bi at 400 eV": 27.53, "Au and Bi_d at 400 eV": 45.31, "Au_sv_GW and Bi_sv_GW at 900 eV": 74.82}, "error_in_%": {"Au and Bi at 400 eV": -61.6, "Au and Bi_d at 400 eV": -36.7, "Au_sv_GW and Bi_sv_GW at 900 eV": 4.5}}, {"distance_Å": 1.5, "all_electrons_eV": 45.36, "VASP_eV": {"Au and Bi at 400 eV": 20.78, "Au and Bi_d at 400 eV": 32.61, "Au_sv_GW and Bi_sv_GW at 900 eV": 47.49}, "error_in_%": {"Au and Bi at 400 eV": -54.2, "Au and Bi_d at 400 eV": -28.1, "Au_sv_GW and Bi_sv_GW at 900 eV": 4.7}}, {"distance_Å": 1.6, "all_electrons_eV": 28.15, "VASP_eV": {"Au and Bi at 400 eV": 15.02, "Au and Bi_d at 400 eV": 22.46, "Au_sv_GW and Bi_sv_GW at 900 eV": 29.23}, "error_in_%": {"Au and Bi at 400 eV": -46.6, "Au and Bi_d at 400 eV": -20.2, "Au_sv_GW and Bi_sv_GW at 900 eV": 3.9}}, {"distance_Å": 1.8, "all_electrons_eV": 9.482, "VASP_eV": {"Au and Bi at 400 eV": 6.155, "Au and Bi_d at 400 eV": 8.673, "Au_sv_GW and Bi_sv_GW at 900 eV": 9.7}, "error_in_%": {"Au and Bi at 400 eV": -35.1, "Au and Bi_d at 400 eV": -8.5, "Au_sv_GW and Bi_sv_GW at 900 eV": 2.3}}, {"distance_Å": 2.0, "all_electrons_eV": 1.575, "VASP_eV": {"Au and Bi at 400 eV": 0.885, "Au and Bi_d at 400 eV": 1.572, "Au_sv_GW and Bi_sv_GW at 900 eV": 1.621}}, {"distance_Å": 2.2, "all_electrons_eV": -1.591, "VASP_eV": {"Au and Bi at 400 eV": -1.687, "Au and Bi_d at 400 eV": -1.557, "Au_sv_GW and Bi_sv_GW at 900 eV": -1.574}}, {"distance_Å": 2.4, "all_electrons_eV": -2.655, "VASP_eV": {"Au and Bi at 400 eV": -2.665, "Au and Bi_d at 400 eV": -2.642, "Au_sv_GW and Bi_sv_GW at 900 eV": -2.641}}]}, "run_times": ["a free atom's levels in PySCF, in r²SCAN and then Hartree–Fock, to choose its frozen core, 2 runs (1 atoms): 11 to 28 s each on 16 vCPUs (AMD EPYC, Intel Xeon).", "all-electron runs of a free atom in PySCF: a search of its configurations in r²SCAN, and then LDA, PBE0, ωB97M-V, Hartree–Fock, MP2 and CCSD(T), 2 runs (1 atoms): 89 to 216 s each on 16 vCPUs (AMD EPYC).", "all-electron runs of the pair at each distance in PySCF: a search of its configurations in r²SCAN, and then LDA, PBE0, ωB97M-V, Hartree–Fock, MP2 and CCSD(T) (2 atoms): 10,291 s on 32 vCPUs (Intel Xeon).", "a search of the pair's configurations, in all-electron Hartree–Fock in PySCF (2 atoms): 2,562 s on 32 vCPUs (Intel Xeon).", "all-electron runs of a free atom in PySCF, from each high-spin filling of its s and d orbitals: r²SCAN, LDA, PBE0, ωB97M-V, Hartree–Fock, MP2 and CCSD(T) (1 atoms): 109 s on 16 vCPUs (AMD EPYC).", "all-electron r²SCAN single points without spin in PySCF, of the pair and its atoms (2 atoms): 639 s on 16 vCPUs (AMD EPYC)."]}